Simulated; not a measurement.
{"formula": "Na3SbTe3", "space_group": "P2_13", "property": "band gap", "method": {"name": "HSE06, without phonons or spin–orbit coupling, but for the values that name the coupling", "program": "dft", "known_error": "In our tests on 150 semiconductors to which it gave 1 to 4 eV, HSE06 missed the measured gap by 0.3 eV on average, and was up to about 1 eV too narrow in ionic ones."}, "notes": ["HSE06's band edges were sought on its k-mesh, at points where the ground state's bands lie at or near their edges, and where its own levels pointed to a narrower gap. So a place that symmetry doesn't fix is usually taken from those bands, and is only rough.", "The change that spin–orbit coupling makes to the gap is from HSE06 made self-consistent with it.", "HSE06's band edges weren't searched for again with the coupling, so its gap with that may really be narrower.", "In our tests on 16 gaps under 4 eV, HSE06 with the coupling was 0.2 eV narrower than measured on average, and it can be 1 eV narrower in an ionic crystal.", "Coordinates of k are in the reciprocal axes of the conventional cell."], "caution": "The crystal's structure or ground state is in some doubt; see the notes after the results.", "values": {"band_gap_eV": 2.07, "gap_type": "indirect", "valence_top_at": "near k = (0.33, 0.33, 0)", "conduction_bottom_at": "near k = (0.42, 0.39, 0.39)", "least_direct_gap_eV": 2.12, "least_direct_gap_at": "near k = (0.41, 0.27, 0.02)", "band_gap_with_spin_orbit_eV": 1.88, "gap_type_with_spin_orbit": "indirect, but nearly direct", "least_direct_gap_with_spin_orbit_eV": 1.89}, "structure": {"cell": {"a": 9.531}, "sites": [["Na", "4a", 0.068, 0.068, 0.068], ["Na", "4a", 0.5781, 0.5781, 0.5781], ["Na", "4a", 0.8376, 0.8376, 0.8376], ["Sb", "4a", 0.288, 0.288, 0.288], ["Te", "12b", 0.0079, 0.2468, 0.3695]], "relaxed_in": "r²SCAN+rVV10", "starting_structure": "a calculated one from the Materials Project"}, "ground_state": {"method": "r²SCAN+rVV10", "program": "dft", "energy_above_hull_meV_per_atom": 9, "band_gap_eV": 1.74, "band_gap_with_spin_orbit_eV": 1.57, "magnetic_order": "none"}, "notes_on_the_results": {"notes": ["At their nearest, the two edges' k-points lie 0.26 Å⁻¹ apart.", "The remaining notes are on the crystal's structure and ground state.", "The ground state's band edges weren't searched for again with spin–orbit coupling, so its gap with that may be too wide."]}, "run_times": {"this_property": ["HSE06 single point with band energies (28 atoms, 3×3×3 k-mesh, bands at 7 k-points): 91 s on 32 vCPUs (AMD EPYC).", "HSE06 single point with band energies (28 atoms, 4 k-points, bands at 5 k-points): 2.2 min on 16 vCPUs (AMD EPYC).", "HSE06+SOC single point with band energies (28 atoms, 4 k-points, bands at 5 k-points): 10 min on 32 vCPUs (AMD EPYC).", "Together these used 6.8 vCPU-hours."]}}